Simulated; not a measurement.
{"formula": "ZnPdF4", "space_group": "C2/c", "property": "band gap", "method": {"name": "HSE06, without phonons or spin–orbit coupling", "program": "dft", "known_error": "In our one test on a magnet of a 4d or 5d metal HSE06's gap was about 2 eV wider than the measured one, and in 44 magnetic insulators of 3d metals it missed by 0.7 eV on average."}, "notes": ["Whether the gap is direct is judged in the zone of the magnetic cell, which is twice as large as the crystal's primitive cell and folds its bands.", "Excitations within a partly filled d shell can absorb light far below this gap.", "The remaining notes are on the crystal's structure and ground state.", "r²SCAN can choose the wrong magnetic order, or give one to a crystal that really has none."], "structure": {"cell": {"a": 7.239, "b": 11.206, "c": 5.056, "beta": 133.74}, "sites": [["Zn", "4e", 0, 0.0808, 0.25], ["Pd", "4e", 0, 0.6654, 0.25], ["F", "8f", 0.1734, 0.1988, 0.1823], ["F", "8f", 0.2367, 0.0431, 0.7838]], "relaxed_in": "r²SCAN", "starting_structure": "a calculated one from the Alexandria database"}, "values": {"band_gap_eV": 3.85, "gap_type": "indirect, but nearly direct", "least_direct_gap_eV": 3.87}, "ground_state": {"method": "r²SCAN", "program": "dft", "energy_above_hull_meV_per_atom": 65, "band_gap_eV": 2.07, "magnetic_order": "antiferromagnetic"}, "run_times": {"this_property": ["HSE06 single point with band energies (24 atoms, 24 k-points, bands at 6 k-points, spin-polarised): 35 s on 16 vCPUs (AMD EPYC)."]}}